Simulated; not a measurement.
{"formula": "Ca5LaAg6", "space_group": "Cmmm", "property": "Bader charges", "method": {"name": "r²SCAN, with Bader's analysis of the density", "program": "our DFT code", "known_error": "In our tests on over 100 crystals, our DFT code's and VASP's mean charges of an element differed by 0.01 e in the median, and by about 0.3 e at most, in perchlorates, where our DFT code's match a calculation with all the electrons."}, "notes": ["A Bader charge is not an oxidation state: in a salt it's usually smaller, and in an alloy it also counts how the atoms share the space.", "Our own script averages the atoms' charges, and gives any maximum of the density on a bond between two like atoms of a non-metal or metalloid to those atoms.", "Electrons between the atoms, as in an electride, count as an atom's unless the density has a maximum there."], "values": {"mean_charges_e": {"Ca": 1.34, "La": 1.29, "Ag": -1.33}, "mean_basin_volumes_Å3": {"Ca": 15.2, "La": 24.7, "Ag": 34.2}}, "structure": {"cell": {"a": 5.264, "b": 15.706, "c": 7.392}, "sites": [["Ca", "2a", 0, 0, 0], ["Ca", "4i", 0, 0.3351, 0], ["Ca", "4j", 0, 0.3306, 0.5], ["La", "2d", 0, 0, 0.5], ["Ag", "4l", 0, 0.5, 0.2538], ["Ag", "8n", 0, 0.1665, 0.2451]], "relaxed_in": "r²SCAN", "starting_structure": "a calculated one from the Alexandria database"}, "ground_state": {"method": "r²SCAN", "program": "our DFT code", "energy_above_hull_meV_per_atom": 25, "magnetic_order": "none"}, "run_times": {"this_property": ["Our DFT code, r²SCAN single point with Bader charges (12 atoms, 320 k-points): 17 s on 16 vCPUs (AMD EPYC)."]}}